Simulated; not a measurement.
{"formula": "NdRhSi2", "space_group": "Cmcm", "property": "electric field gradients and quadrupole couplings", "method": {"name": "r²SCAN", "program": "our DFT code", "known_error": "In our tests on 74 crystals, 83 quadrupole couplings of various elements lay typically 10% from the measured ones, and within 25% four times in five, though small ones can be far off."}, "notes": ["The gradients are for atoms at rest. Vzz is the tensor's principal value of largest size. A site's number counts its element's sites in the structure's order.", "In our tests on five metals of lanthanides with 4f in the core, each relaxed in both codes, our DFT code's and VASP's gradients at atoms other than the lanthanide and Pt differed by up to a quarter, and small ones and their asymmetries by more.", "The remaining notes are on the crystal's structure and ground state.", "Nd is calculated as trivalent, with its 4f electrons held in the core, so their moment and levels are left out. Its PAW file is pslibrary's, regenerated with an added f projector that was set by agreement with VASP."], "caution": "Some of these results are doubtful; see the notes after them.", "structure": {"cell": {"a": 4.26, "b": 16.739, "c": 4.175}, "sites": [["Nd", "4c", 0, 0.1052, 0.25], ["Rh", "4c", 0, 0.3198, 0.25], ["Si", "4c", 0, 0.4602, 0.25], ["Si", "4c", 0, 0.7505, 0.25]], "relaxed_in": "r²SCAN", "starting_structure": "a calculated one from the Materials Project"}, "values": {"sites": {"Nd": {"Vzz_1e21_V_per_m2": null}, "Rh": {"Vzz_1e21_V_per_m2": 1.23, "asymmetry": 0.24, "Vzz_axis": "along a"}, "Si1": {"Vzz_1e21_V_per_m2": 3.03, "asymmetry": 0.41}, "Si2": {"Vzz_1e21_V_per_m2": -1.8, "asymmetry": 0.63}}}, "ground_state": {"method": "r²SCAN", "program": "our DFT code", "energy_above_hull_meV_per_atom": 6, "magnetic_order_without_4f_moments": "none"}, "notes_on_the_results": {"notes": ["In 10²¹ V/m², Vzz comes out as +4.3 (asymmetry 0.17) at Nd. That isn't given as a value, since the 4f electrons are frozen as a round shell, which leaves out their own gradient.", "At Rh, a coarser mesh of k-points changes the gradient by 9%.", "By Löwdin's projections, Rh's d orbitals hold 8.42 electrons, and dxy + dx²−y² − (dxz + dyz)/2 − dz² is +0.01, with z along the axis of Vzz. These counts move charge from anions to cations, so they compare only between sites with like neighbours, and to about 0.03 electron. A positive imbalance makes Vzz more positive, but uneven p orbitals, which aren't counted, often outweigh it.", "At Si1 and Si2, a coarser mesh of k-points may change the gradient by up to a quarter, or by 0.04 × 10²¹ V/m² where it is small."]}, "run_times": {"this_property": ["Our DFT code, r²SCAN single point with electric field gradients, 2 runs (8 atoms): 6 s (1,200 k-points) and 16 s (2,700 k-points) on 16 vCPUs (AMD EPYC).", "Our DFT code, r²SCAN single point (8 atoms, 576 k-points): 38 s on 4 vCPUs (Intel Xeon).", "Together these used 8.4 vCPU-minutes."]}}